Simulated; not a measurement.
{"formula": "SrNp(PO4)2", "space_group": "Cmce", "property": "magnetic ground state among collinear orders", "method": {"name": "r²SCAN+U (U = 1 eV on Np)", "program": "dft", "known_error": "Our tests don't give its error for the magnetic order of a compound of Np or Pu, and it can choose the wrong order, or give one to a crystal that really has none."}, "notes": ["The moments are spins alone, and a site's is that within a sphere whose radius is about 0.4 of its atom's shortest bond.", "The values with spin–orbit coupling rest on a further run, with no atom moved and the spins started along c. All the others leave it out. A small change in an actinide's spin doesn't show that the coupling matters little.", "The moments on neptunium are the spins alone, without the orbital moment, which opposes the spin and is usually as large or larger. The real moments on neptunium, and their order, may be quite different, or they may vanish.", "With spin–orbit coupling a gap in r²SCAN+U is usually too narrow, so it needn't be nearer the real one than the gap without."], "caution": "Some of these results are doubtful; see the notes after them.", "structure": {"cell": {"a": 10.535, "b": 8.965, "c": 13.306}, "sites": [["Sr", "8e", 0.25, 0.0186, 0.25], ["Np", "8f", 0, 0.2276, 0.0925], ["P", "8d", 0.2736, 0, 0], ["P", "8f", 0, 0.1805, 0.8179], ["O", "8f", 0, 0.0086, 0.8132], ["O", "8f", 0, 0.2355, 0.9263], ["O", "16g", 0.116, 0.2368, 0.7583], ["O", "16g", 0.143, 0.0818, 0.5775], ["O", "16g", 0.1906, 0.1051, 0.0633]], "relaxed_in": "r²SCAN+U (U = 1 eV on Np)", "starting_structure": "a calculated one from the Materials Project"}, "values": {"magnetic_order": "ferromagnetic", "kind_of_order_is_decided_in_this_method": false, "net_moment_μB_per_formula_unit": 3.0, "magnetisation_T": 0.22, "site_moments_μB": {"Np": 2.6}, "with_spin_orbit": {"sizes_of_spin_moments_μB": {"Np": 2.47}, "net_spin_moment_μB_per_formula_unit": 2.87}, "without_it_on_the_same_k_points": {"sizes_of_spin_moments_μB": {"Np": 2.61}, "net_spin_moment_μB_per_formula_unit": 3.0}, "list_of_orders": [{"order": "spins opposed in all of the Np–Np pairs at 4.77 Å, all at 5.47 Å and none at 5.83 Å", "energy_meV_per_magnetic_atom": -0.2}, {"order": "spins opposed in all of the Np–Np pairs at 4.77 Å, all at 5.47 Å and all at 5.83 Å", "energy_meV_per_magnetic_atom": -0.1}, {"order": "parallel spins", "energy_meV_per_magnetic_atom": 0}, {"order": "spins opposed in half of the Np–Np pairs at 4.77 Å and half at 5.47 Å", "energy_meV_per_magnetic_atom": 0.0}]}, "ground_state": {"method": "r²SCAN+U", "program": "dft", "energy_above_hull_meV_per_atom": 0}, "notes_on_the_results": {"notes": ["By their coarse meshes of k-points, the list's energies can be several meV off.", "The lowest orders that were compared lie within 1 meV per magnetic atom of each other, so in this method the crystal would order only below about 10 K, if at all, unless other pairs of spins couple more strongly.", "The magnetic order is undecided, since the lowest states are too close to rank with confidence. One of them has opposed spins and no net moment, and the values are for another.", "No state is clearly lower than this one, of those found from 11 collinear starts. The list's distances and energies, per Np, are from rougher runs with fewer k-points, on the structure relaxed from parallel spins. With the two compared states relaxed and with the full k-points, the lowest of them lies 0.1 meV per Np below this state, which is too little to count. The gap depends on the order: in r²SCAN+U and on the same k-points, another state, with opposed spins and no net moment, has a gap that is 0.09 eV wider. In the rougher runs, an opposed order at −0.1 meV per Np has a gap in r²SCAN+U that is 0.16 eV wider than parallel spins'. The list leaves out further states, from +0.2 up.", "An order of the f orbitals shifts atoms by up to 0.03 Å, which is averaged out in the structure that is given. Before that averaging, Np has 8 O at 2.21 to 2.58 Å.", "The electrons with a U may settle in several states, and this is the lowest that a search found in this cell. The orbitals with a U have less symmetry than the starting structure, and the atoms were free to follow.", "The ground state's band edges weren't searched for again with spin–orbit coupling, so its gap with that may be too wide."]}}